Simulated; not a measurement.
{"material": "amorphous Si₇₄H₂₆ at 2.096 g/cm³", "nominal_atomic_percent": {"H": 26.0, "Si": 74.0}, "how_its_cells_were_made": "Learned potentials (NEPs) cooled 6 melts of about 123 atoms (starting temperature 2000 to 2300 K) at 4.7 to 81 K/ps, at the stated density. Of several coolings of each, the amorphous one of lowest energy was annealed by the learned potential PET-MAD. The amorphous ones were 6 from NEP89. VASP, in r²SCAN+rVV10 without spin, then relaxed each glass's atoms at 0 K. Springs hindered gas molecules from forming while it was hot. The density is an input. So fast a quench leaves far more dangling bonds than a real film has, and the composition may really crystallise or unmix.", "cell": "Number 5 of 6. One cell's values scatter about the glass's.", "atoms_in_the_cell": {"H": 32, "Si": 91}, "structure": {"method": "A learned potential's quench, last relaxed in r²SCAN+rVV10 by our DFT code.", "cubic_cell_side_angstrom": 12.704, "positions_angstrom": {"H": [[5.61, 8.94, 11.57], [12.34, 7.92, 10.94], [10.23, 11.41, 9.7], [11.3, 9.47, 12.58], [2.7, 4.36, 8.91], [9.71, 2.03, 8.52], [0.45, 1.09, 9.88], [4.67, 10.72, 9.91], [10.16, 4.49, 6.44], [9.56, 1.92, 11.05], [5.5, 7.71, 9.4], [8.09, 3.33, 9.12], [10.75, 4.1, 9.1], [6.56, 11.13, 11.5], [7.64, 8.1, 8.99], [7.6, 8.03, 11.85], [7.29, 11.66, 8.21], [8.59, 12.46, 11.02], [8.52, 5.59, 9.85], [11.5, 6.27, 9.8], [7.41, 2.06, 10.68], [12.51, 3.4, 1.07], [10.2, 5.93, 7.94], [8.1, 10.31, 9.99], [5.82, 2.5, 7.61], [10.81, 7.99, 2.11], [11.58, 6.64, 0.27], [5.09, 11.41, 7.29], [5.37, 0.68, 8.42], [9.3, 10.5, 7.8], [10.12, 8.69, 10.45], [8.83, 4.39, 11.89]], "Si": [[4.73, 7.41, 3.54], [11.57, 12.54, 6.79], [3.01, 4.98, 0.23], [6.53, 12.25, 12.48], [1.54, 1.05, 12.68], [11.35, 3.59, 6.21], [5.43, 4.82, 10.28], [4.56, 12.27, 0.92], [10.18, 7.26, 7.28], [0.57, 4.38, 10.97], [10.43, 1.04, 1.3], [3.55, 4.22, 3.8], [1.04, 8.73, 1.5], [8.76, 2.61, 1.75], [4.58, 6.59, 9.04], [11.94, 5.0, 9.18], [0.12, 6.46, 5.21], [4.69, 8.17, 12.46], [2.83, 9.33, 6.2], [7.62, 11.75, 1.78], [1.36, 8.35, 4.7], [7.23, 5.68, 7.03], [7.53, 4.7, 9.17], [7.98, 7.86, 7.55], [1.06, 12.36, 7.37], [7.26, 9.5, 1.99], [6.84, 9.29, 6.09], [9.09, 1.28, 5.24], [3.23, 1.97, 3.5], [7.99, 8.86, 4.12], [5.5, 2.36, 6.16], [8.73, 6.63, 3.83], [0.47, 10.0, 3.31], [4.99, 6.2, 6.83], [2.87, 11.94, 12.21], [1.52, 8.83, 8.08], [6.53, 11.48, 6.94], [1.63, 6.32, 11.6], [5.05, 1.48, 2.15], [1.45, 10.13, 12.41], [11.87, 8.75, 7.9], [2.08, 11.63, 3.41], [11.97, 7.2, 1.59], [8.97, 3.23, 3.96], [10.63, 7.2, 5.04], [10.33, 1.73, 7.2], [2.41, 3.04, 11.76], [12.67, 10.88, 10.81], [8.67, 6.25, 1.51], [9.14, 11.13, 10.67], [11.72, 3.74, 12.54], [0.29, 4.98, 7.07], [2.08, 5.27, 2.38], [3.62, 1.04, 5.64], [12.58, 5.44, 3.11], [4.31, 11.01, 2.84], [2.51, 7.47, 2.86], [4.05, 1.01, 9.0], [12.55, 0.49, 11.13], [4.42, 2.67, 10.58], [10.8, 1.73, 11.84], [2.33, 1.58, 7.49], [1.54, 10.91, 9.11], [6.58, 5.13, 1.32], [10.55, 10.46, 6.98], [1.43, 0.98, 2.37], [4.8, 8.22, 5.71], [2.44, 7.21, 9.52], [6.91, 0.57, 5.45], [2.55, 11.64, 5.7], [3.53, 11.68, 10.01], [5.05, 8.99, 1.94], [11.07, 10.88, 3.44], [3.99, 4.29, 6.04], [11.98, 1.61, 2.98], [7.52, 4.9, 4.8], [6.6, 2.81, 1.01], [5.62, 5.24, 3.41], [6.11, 12.52, 3.4], [11.07, 0.17, 4.56], [9.89, 11.54, 1.61], [2.62, 8.42, 11.48], [6.33, 1.76, 11.67], [2.27, 3.88, 7.56], [8.41, 8.27, 0.38], [5.13, 5.84, 12.42], [11.29, 3.63, 3.88], [11.57, 8.94, 10.16], [10.1, 9.46, 4.9], [9.6, 4.42, 0.47], [9.91, 10.0, 12.6]]}}, "density": {"method": "It's an input.", "g_per_cm3": 2.1}, "pressure": {"method": "The static pressure at that density, in r²SCAN+rVV10 by our DFT code.", "known_error": "It was within 1.5 GPa of VASP's in 19 films. It depends on the quench, and isn't a prediction of a deposited film's stress.", "gpa": 3.6}, "thermal_conductivity": {"method": "Calculated by the harmonic theory of Allen and Feldman, in r²SCAN+rVV10 without spin, by our plane-wave PAW DFT code. That relaxed the cell's atoms again at its volume, to 0.003 eV/Å, and found its force constants by perturbation theory, at 500 eV and the k-point (¼, ¼, ¼). They were interpolated to 4×4×4 wavevectors, with the long-ranged forces of the Born charges. A mode's diffusivity sums its couplings to the others by the heat flux, and we gave that sum's delta function a Gaussian's standard deviation of 1.2 meV, which is four spacings of the lower half of the modes. The modes have Bose–Einstein statistics, and the structure is frozen at every temperature. Anharmonicity, the long free paths of sound waves, any electrons' heat and a film's interfaces are left out.", "known_error": "It failed its check, and can read far too low. For 17 films of silicon nitride, silicon and carbon at room temperature, it gave a median 0.7 of the measured value, and 0.4 to 1.0 for eight in ten. It told them apart no better than one constant does. Hydrogenated silicon came out at a third of the measured value, and a bulk diamond-like carbon at under a tenth. Three carbon films read 0.8 to 1.5 at room temperature, and 0.4 to 0.9 at 100 K.", "cautions": ["Some of these results are doubtful; see the notes after them."], "at_300_k_w_per_m_k": 0.545, "along_x_y_and_z_at_300_k_w_per_m_k": [0.526, 0.633, 0.477], "by_temperature_w_per_m_k": {"100 K": 0.339, "150 K": 0.431, "200 K": 0.488, "250 K": 0.523, "300 K": 0.545, "400 K": 0.571, "500 K": 0.585, "600 K": 0.593}, "notes_on_the_results": {"cautions": ["In this cell, halving or doubling the Gaussian changes the value at 100 K by 13%."]}}, "dielectric_response": {"method": "Perturbation theory in r²SCAN+rVV10 by our DFT code, on a shifted 2×2×2 mesh, with the ions' part from the harmonic modes at Γ. One soft mode can dominate that part in a cell.", "known_error": "These weren't checked against measurements, and defect levels in a quenched cell's gap can inflate them. In 16 cells the electronic constant was a median 7% above that of a method in VASP, and the static one 11%.", "electronic_dielectric_constant": 10.8, "static_dielectric_constant": 11.8, "mean_born_charges_e": {"H": -0.6, "Si": 0.21}}, "run_times": ["r²SCAN+rVV10 relaxation, perturbation theory with a field and Allen–Feldman sums in our DFT code (123 atoms): 1,792 s on 16 vCPUs (AMD EPYC)."]}